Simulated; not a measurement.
{"formula": "Y3Pd2Ga4", "space_group": "C2/m", "property": "optical response and colour of a metal", "method": {"name": "r²SCAN", "program": "dft", "known_error": "In our tests on 21 metals, its reflectance near 633 nm missed the measured one by 4 percentage points in the median, but by 19 to 28 in copper, TiN and AuAl₂, and in an earlier test by 38 in VN."}, "notes": ["The spectrum is that of independent particles, without local fields or spin–orbit coupling. The free electrons' damping isn't calculated, but taken as 0.1 eV. The transitions between bands are smeared by 0.1 eV, and their lifetimes, which would smooth peaks and dips, are left out.", "A reflectance is a flat surface's at normal incidence, and the colour is that of its mirror reflection in daylight. They and ε are means over polarisations. The film is free-standing and has that mean ε, and the sunlight is AM1.5G. The sphere is far smaller than the wavelength, and a value for a range is a mean over photon energy. The dip is the lowest clear local minimum from 390 to 750 nm, and its place is only rough.", "The lowest plasmon is taken as the first energy at which ε₁ rises through zero with an ε₂ under 2, or under 5 if that zero is sharp. The strongest peak of energy loss can lie far higher. Over 8 eV ε₁ often grazes zero, so the plasmon can be many eV wide, and another zero could have counted. Its energy hasn't been tested against measurement."], "values": {"unscreened_plasma_energy_of_free_electrons_eV": 2.92, "least_unscreened_plasma_energy_over_polarisations_eV": 2.13, "polarisation_of_plasmon_and_onset": "in the direction in which the crystal conducts best", "lowest_plasmon_eV": 13.62, "interband_onset_eV": null, "reflectance_percent": {"450 nm": 46, "550 nm": 54, "633 nm": 60, "650 nm": 61}, "permittivity_at_633_nm": {"ε1": -6.7, "ε2": 18}, "dip_in_reflectance": {"wavelength_nm": 400, "reflectance_percent": 41}, "interband_ε2": {"0.5 eV": 41, "0.75 eV": 34, "1 eV": 36, "1.25 eV": 48, "1.5 eV": 35, "2 eV": 17, "3 eV": 10, "5 eV": 8.4}, "plasmonic_quality_−ε1/ε2_at_633_nm": 0.38, "colour_CIELAB": {"L*": 79, "a*": 1, "b*": 9, "C*": 9}, "sunlight_absorbed_by_an_opaque_piece_percent": 42, "daylight_through_a_10_nm_film_percent": 29, "width_of_hyperbolic_range_eV": 0.0, "absorption_of_a_small_sphere_in_water_um2_per_um3": {"400 to 700 nm": 19, "700 to 1350 nm": 4.0}, "mean_interband_ε2_from_800_to_2500_nm": 38}, "structure": {"cell": {"a": 10.618, "b": 4.373, "c": 8.46, "beta": 113.22}, "sites": [["Y", "2a", 0, 0, 0], ["Y", "4i", 0.3213, 0, 0.3553], ["Pd", "4i", 0.4011, 0, 0.7331], ["Ga", "4i", 0.0209, 0, 0.3594], ["Ga", "4i", 0.2562, 0, 0.9165]], "relaxed_in": "r²SCAN", "starting_structure": "a calculated one from the Alexandria database"}, "ground_state": {"method": "r²SCAN", "program": "dft", "energy_above_hull_meV_per_atom": 1, "magnetic_order": "none"}, "notes_on_the_results": {"notes": ["The free electrons' plasma energy is 2.92 eV (3.8 along b, 2.6 at 14° from a and 2.1 at 37° from c). The plasmon is given for light polarised in the direction in which the crystal conducts best. That polarisation's ε₁ first rises through zero at 0.88 eV, but with an ε₂ of 27 that is too damped to count as a plasmon. The lowest zero that is sharp, or has little loss, is the plasmon at 13.62 eV.", "Up to 8 eV, the mean ε₂ of the transitions between bands has a local peak of 48 at 1.3 eV. For light polarised in the direction in which the crystal conducts best, the ε₂ of the transitions between bands is already over 1 at 0.3 eV, the lowest energy that is looked at, so no onset is given. A clear window, in which it stays under 1 just above the plasmon, is looked for only where the plasmon lies under 5 eV.", "At 633 nm, by axis, ε is −11 + 19i at 50° from a, −7.1 + 17i along b and −2.2 + 17i at 27° from c. Depending on the polarisation, the reflectance runs from 54 to 66%, a contrast of 12 points.", "The absorption of a small sphere of it in water has no strong, clear peak between 0.5 and 5 eV, but rises to 66 μm² per μm³ by 5 eV. The sphere's plasmon needs ε₁ near −3.5 and a small ε₂.", "From 3.27 eV to 4.42 eV, ε₁ is negative for one polarisation and positive for another, and that is the widest of several such stretches. But to count as hyperbolic it has to be larger in size than ε₂ in both, and no such range is 0.05 eV wide. Within that stretch it comes nearest at 3.64 eV, where ε is −2.6 + 12i at 38° from c and 2.4 + 12i at 15° from a."]}, "run_times": {"this_property": ["r²SCAN single point with independent-particle optics (9 atoms, 375 k-points, 139 bands, k·p interpolation between the k-points): 45 s on 16 vCPUs (AMD EPYC)."]}}